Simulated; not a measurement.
{"formula": "Mg8AuAl2", "space_group": "Immm", "property": "electric field gradients and quadrupole couplings", "method": {"name": "r²SCAN", "program": "dft", "known_error": "These runs use's own PAW data, which differ from the ground state's."}, "notes": ["The gradients are for atoms at rest. Vzz is the tensor's principal value of largest size. A coupling is the size of eQVzz/h, for the isotope's tabulated quadrupole moment Q (Stone, IAEA, INDC(NDS)-0833, 2021). A site's number counts its element's sites in the structure's order.", "Spin–orbit coupling is left out, which can move the gradients at and beside Au. In our tests it moved some heavy elements' by next to nothing, and Bi's in Bi₂Se₃ by over half."], "caution": "Some of these results are doubtful; see the notes after them.", "values": {"sites": {"Mg1": {"Vzz_1e21_V_per_m2": 0.37, "asymmetry": 0.91, "isotope": "25Mg", "quadrupole_coupling_size_MHz": 1.78, "highest_NQR_line_MHz": 0.478}, "Mg2": {"Vzz_1e21_V_per_m2": -0.1, "asymmetry": 0.11, "isotope": "25Mg", "quadrupole_coupling_size_MHz": 0.475, "highest_NQR_line_MHz": 0.142}, "Mg3": {"Vzz_1e21_V_per_m2": -1.34, "asymmetry": 0.93, "isotope": "25Mg", "quadrupole_coupling_size_MHz": 6.43, "highest_NQR_line_MHz": 1.72}, "Au": {"Vzz_1e21_V_per_m2": -6.77, "asymmetry": 0.51, "Vzz_axis": "along b", "isotope": "197Au", "quadrupole_coupling_size_MHz": 89.6, "highest_NQR_line_MHz": 46.7}, "Al": {"Vzz_1e21_V_per_m2": -0.52, "asymmetry": 0.87, "isotope": "27Al", "quadrupole_coupling_size_MHz": 1.85, "highest_NQR_line_MHz": 0.501}}}, "structure": {"cell": {"a": 4.804, "b": 6.548, "c": 14.363}, "sites": [["Mg", "4g", 0, 0.2546, 0], ["Mg", "4i", 0, 0, 0.1794], ["Mg", "8l", 0, 0.2362, 0.3577], ["Au", "2b", 0, 0.5, 0.5], ["Al", "4j", 0.5, 0, 0.319]], "relaxed_in": "r²SCAN", "starting_structure": "a calculated one from the Alexandria database"}, "ground_state": {"method": "r²SCAN", "program": "dft", "energy_above_hull_meV_per_atom": 45, "magnetic_order": "none"}, "notes_on_the_results": {"notes": ["At Au, a coarser mesh of k-points changes the gradient by 6%.", "By Löwdin's projections in the DFT code, Au's d orbitals hold 9.81 electrons, and dxy + dx²−y² − (dxz + dyz)/2 − dz² is 0.00, with z along the axis of Vzz. These counts move charge from anions to cations, so they compare only between sites with like neighbours, and to about 0.03 electron. A positive imbalance makes Vzz more positive, but uneven p orbitals, which aren't counted, often outweigh it.", "The gradient at Au is less sure than the known error says. Those of linear gold(I) were 11 to 38% too small, and those of square-planar gold(III) up to 1.9 mm/s off, most of all where the measured one is near zero.", "At Mg1, Mg2, Mg3 and Al, a coarser mesh of k-points may change the gradient by up to a quarter, or by 0.04 × 10²¹ V/m² where it is small.", "Where the asymmetry is near 1, Vzz's sign and axis say little."]}, "run_times": {"this_property": ["r²SCAN single point with electric field gradients (11 atoms, 960 k-points): 75 s on 4 vCPUs (Intel Xeon).", "r²SCAN single point with electric field gradients on a coarser k-mesh as a check (11 atoms, 432 k-points): 52 s on 4 vCPUs (Intel Xeon).", "r²SCAN single point (11 atoms, 432 k-points): 13 s on 16 vCPUs (Intel Xeon).", "Together these used 12 vCPU-minutes."]}}